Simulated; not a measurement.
{"formula": "K7Fe4Te8", "space_group": "Cc", "property": "relaxed structure and formation energy", "method": {"name": "r²SCAN+rVV10", "program": "dft", "known_error": "On compounds with a large volume per atom in our tests, it missed measured formation enthalpies by 0.06 eV per atom and volumes by 1.7% on average. Its competing phases and elements may have used any of our builds. Put on one zero, their energies agreed within 0.13 meV per atom in nine of ten, but about one magnetic run in fifty ended in another state."}, "notes": ["A learned potential took the relaxation's first steps, and DFT finished it. No distortion of lower symmetry was looked for, except any that an order of spins or orbitals brings, so the crystal may be unstable against one.", "The values with spin–orbit coupling rest on a further run, with no atom moved and the spins started along c. All the others leave it out.", "The hull is built from a list of measured and predicted phases of these elements, in the same method. Most of those were relaxed by a learned potential and then loosely by DFT, which in a few left the potential's cell as it was.", "In our tests the cohesive energies of 22 transition metals missed by 0.4 eV per atom on average, and a compound carries its elements' errors in proportion.", "A label such as K1 counts that element's sites, in the structure's order.", "The formation energy is relative to bcc K, ferromagnetic bcc Fe and trigonal Te.", "r²SCAN's large moments can open a gap in a chalcogenide or pnictide of Fe, Co or Ni that is really a metal, as FeSe is, though a real gap may also be over twice as wide.", "r²SCAN+rVV10 can choose the wrong magnetic order, or give one to a crystal that really has none."], "structure": {"cell": {"a": 17.15, "b": 17.162, "c": 8.659, "beta": 92.04}, "sites": [["K", "4a", 0, 0.0046, 0], ["K", "4a", 0.0043, 0.2489, 0.0226], ["K", "4a", 0.0134, 0.4835, 0.5877], ["K", "4a", 0.0212, 0.2403, 0.5088], ["K", "4a", 0.2415, 0.0096, 0.513], ["K", "4a", 0.2485, 0.4924, 0.5699], ["K", "4a", 0.2577, 0.2532, 0.5441], ["Fe", "4a", 0.2025, 0.1992, 0.9248], ["Fe", "4a", 0.2043, 0.3049, 0.137], ["Fe", "4a", 0.3095, 0.3038, 0.9291], ["Fe", "4a", 0.3222, 0.1848, 0.1711], ["Te", "4a", 0.1156, 0.1086, 0.7484], ["Te", "4a", 0.1198, 0.3881, 0.318], ["Te", "4a", 0.1631, 0.3455, 0.8487], ["Te", "4a", 0.1747, 0.1584, 0.2131], ["Te", "4a", 0.3491, 0.1554, 0.8847], ["Te", "4a", 0.3529, 0.3315, 0.2196], ["Te", "4a", 0.3979, 0.1017, 0.3578], ["Te", "4a", 0.3986, 0.3831, 0.7477]], "relaxed_in": "r²SCAN+rVV10", "before_relaxation": {"source": "a calculated one from the Materials Project", "space_group": "P4_2/nmc", "origin_choice": 2, "cell": {"a": 12.233, "c": 8.698}, "sites": [["K", "2a", 0.75, 0.25, 0.75], ["K", "4d", 0.25, 0.25, 0.2082], ["K", "8f", 0.0082, 0.9918, 0.25], ["Fe", "8g", 0.25, 0.6452, 0.644], ["Te", "8g", 0.25, 0.0229, 0.4638], ["Te", "8g", 0.25, 0.5688, 0.9248]]}}, "values": {"formation_energy_eV_per_atom": -0.806, "energy_above_hull_meV_per_atom": 0, "cohesive_energy_eV_per_atom": 3.24, "band_gap_eV": 0.73, "gap_is_direct": false, "least_direct_gap_eV": 0.76, "density_g_per_cm3": 3.96, "volume_Å3_per_atom": 33.51, "magnetic_order": "ferrimagnetic", "kind_of_order_is_decided_in_this_method": true, "net_moment_μB_per_formula_unit": 7.0, "formation_energy_with_spin_orbit_eV_per_atom": -0.801, "band_gap_with_spin_orbit_eV": 0.71, "dimensions_of_bonding": 3, "is_polar": true, "nearest_neighbours_Å": {"Fe–Te": 2.49, "Fe–Fe": 2.57, "K–Te": 3.41}, "neighbours": {"K1": "4 Te at 3.41 to 3.49 Å [KTe₄ tetrahedron, angles 101 to 119°]", "K2": "7 Te at 3.43 to 3.98 Å and 2 Fe at 3.63 and 3.67 Å [1 more Te at 4.50 Å]", "K3": "6 Te (4 at 3.42 to 3.45 and 2 at 4.04 to 4.11 Å) and 1 K at 4.04 Å [1 more Te at 4.46 Å]", "K4": "7 Te at 3.44 to 4.16 Å, 2 Fe at 3.75 and 3.95 Å and 1 K at 4.06 Å [1 more Te at 4.63 Å]", "K5": "6 Te at 3.43 to 3.79 Å and 1 Fe at 3.72 Å [2 more Te at 4.38 to 4.43 Å]", "K6": "6 Te at 3.50 to 3.82 Å and 1 Fe at 3.61 Å [2 more Te at 4.41 to 4.52 Å]", "K7": "8 Te at 3.52 to 3.94 Å and 4 Fe at 3.53 to 3.72 Å [KTe₈ triangular dodecahedron]", "Fe1 and Fe3": "3 Fe (2 at 2.57 to 2.59 and 1 at 2.92 to 2.93 Å) and 4 Te at 2.61 to 2.68 Å [FeTe₄ tetrahedron, angles 104 to 118°]", "Fe2": "3 Fe (1 at 2.58, 1 at 2.59 and 1 at 2.89 Å) and 4 Te (1 at 2.60, 1 at 2.65 and 2 at 2.66 Å) [FeTe₄ tetrahedron, angles 105 to 116°]", "Fe4": "4 Te at 2.49 to 2.61 Å and 3 Fe (1 at 2.89, 1 at 2.92 and 1 at 2.93 Å) [FeTe₄ tetrahedron, angles 107 to 114°]", "Te1 and Te2": "1 Fe at 2.60 to 2.61 Å and 7 K at 3.43 to 3.98 Å", "Te3": "3 Fe (1 at 2.66 and 2 at 2.68 Å) and 6 K at 3.52 to 4.16 Å", "Te4": "3 Fe (1 at 2.61 and 2 at 2.65 Å) and 5 K at 3.55 to 3.99 Å", "Te5 and Te6": "3 Fe at 2.59 to 2.67 Å and 4 K at 3.56 to 4.04 Å", "Te7": "1 Fe at 2.49 Å and 5 K (4 at 3.42 to 3.44 and 1 at 3.93 Å)", "Te8": "1 Fe at 2.61 Å and 6 K at 3.41 to 3.70 Å"}, "lowest_mixture_of_other_formulas": [{"formula": "K3FeTe3", "space_group": "P2_1/c", "share_of_atoms": 0.737, "formation_energy_eV_per_atom": -0.895, "structure_is_by_analogy": true}, {"formula": "KFeTe2", "space_group": "C2/c", "share_of_atoms": 0.21, "formation_energy_eV_per_atom": -0.599, "structure_is_by_analogy": true}, {"formula": "Fe", "share_of_atoms": 0.053}], "energy_above_that_mixture_meV_per_atom": -21}, "notes_on_the_results": {"notes": ["The crystal's relaxation began in space group P4_2/nmc with 38 atoms in the primitive cell, and didn't keep that symmetry.", "Through its 4 Te, each Fe shares edges with 3 Fe. That count leaves out K.", "Another structure of this formula, one from the Materials Project in space group P4_2mc, lies 18 meV per atom above the crystal.", "The band gap is indirect, from the zone-boundary point k = (0, 1, 0) to a point near k = (0, 0, 0.27). Both edges of the gap belong to the majority spin. The least direct gap within one spin lies at Γ. Here k is in the reciprocal axes of the conventional cell."]}, "run_times": {"relaxation_and_ground_state": ["The learned potential PET-OMat, first guess at the structure, which DFT may not use (38 atoms): 9 s on 4 vCPUs (Intel Xeon).", "r²SCAN+rVV10 single point, 31 runs: from 17 s (38 atoms, 36 k-points, light settings) to 3.7 min (38 atoms, 36 k-points, spin-polarised, light settings) on 16 vCPUs (Intel Xeon), summing to 62 min.", "r²SCAN+rVV10 relaxation, 8 runs (38 atoms, spin-polarised): from 59 s (16 k-points, 5 steps) to 8.5 min (30 k-points, 10 steps) on 16 vCPUs (Intel Xeon), summing to 39 min.", "r²SCAN+rVV10 single point, 13 runs (spin-polarised, light settings): from 1.7 min (38 atoms, 36 k-points) to 7.3 min (76 atoms, 16 k-points) on 16 vCPUs, summing to 46 min.", "r²SCAN+rVV10 single point (38 atoms, 24 k-points, spin-polarised, light settings): 15 min on 32 vCPUs (Intel Xeon).", "r²SCAN+rVV10 single point with band energies, 3 runs (38 atoms, spin-polarised): from 2.8 min (30 k-points, bands at 20 k-points) to 6.0 min (30 k-points, bands at 65 k-points) on 16 vCPUs (Intel Xeon), summing to 12 min.", "r²SCAN+rVV10+SOC single point with band energies (38 atoms, 12 k-points, bands at 17 k-points): 5.4 min on 16 vCPUs (Intel Xeon).", "Together these used 51 vCPU-hours."]}}